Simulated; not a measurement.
{"formula": "TlGaO2", "space_group": "Ima2", "property": "refractive index and optical absorption", "method": {"name": "r²SCAN by independent particles, moved to HSE06's gap, without excitons, local fields, phonons or spin–orbit coupling", "program": "dft", "known_error": "In our tests on 54 crystals with direct gaps over 1.2 eV, it missed the refractive index measured below the gap by 3% on average, while Abbe numbers were about a quarter too high, and absorption near the edge was often only half the measured."}, "notes": ["If p, d or f levels of Tl form a band edge, spin–orbit coupling mixes them, which can shrink the spread between polarisations.", "The onsets share the error of HSE06's gap. In our tests on 56 compounds of Tl, Pb or Bi, HSE06 without spin–orbit coupling missed the measured gap by 0.5 eV on average, and was usually too wide.", "Coordinates of k are in the reciprocal axes of the conventional cell.", "The remaining notes are on the crystal's structure and ground state.", "The gap in r²SCAN is typically 20 to 30% too narrow, by our tests.", "With spin–orbit coupling a gap in r²SCAN is usually too narrow, so it needn't be nearer the real one than the gap without."], "caution": "Some of these results are doubtful; see the notes after them.", "structure": {"cell": {"a": 5.782, "b": 8.067, "c": 5.386}, "sites": [["Tl", "4b", 0.25, 0.1263, 0], ["Ga", "4b", 0.25, 0.6267, 0.0222], ["O", "4a", 0, 0, 0.6264], ["O", "4b", 0.25, 0.6714, 0.6872]], "relaxed_in": "r²SCAN", "starting_structure": "a calculated one from the Open Quantum Materials Database"}, "values": {"refractive_index_at_long_wavelengths": 2.24, "electronic_permittivity": 5.03, "refractive_index_at_589_nm": 2.36, "refractive_index_at_589_nm_by_polarisation": {"along a": 2.26, "along b": 2.36, "along c": 2.46}, "birefringence_at_long_wavelengths": 0.152, "birefringence_at_589_nm": 0.2, "abbe_number": 13, "onset_of_direct_absorption_at_1_per_μm_eV": 3.39, "onset_above_band_gap_eV": 0.13, "onset_of_direct_absorption_at_10_per_μm_eV": 3.79, "direct_absorption_at_589_nm_per_μm": 0, "efficiency_of_an_ideal_solar_cell_0.5_μm_thick_by_direct_absorption_percent": 1.7}, "ground_state": {"method": "r²SCAN", "program": "dft", "energy_above_hull_meV_per_atom": 0, "magnetic_order": "none"}, "notes_on_the_results": {"notes": ["Every transition is moved up by 0.52 eV, which makes the least direct gap 3.39 eV, as in HSE06. The band gap in HSE06 is 3.26 eV, and without phonons nothing is absorbed between the two.", "The transition across r²SCAN's least direct gap, at a point near k = (0.5, 0.5, 0.17), is allowed: its Kane energy 2|p|²/m is 1.04 eV, as a mean over polarisations (0.00 along a, 0.00 along b and 3.1 along c).", "Some polarisation reaches 1 per μm at 3.39 eV, and at 3.53 eV all of them do, a spread of 0.14 eV. By axis, it is first reached at 3.53 eV along a, 3.46 eV along b and 3.39 eV along c.", "Up to 10 eV, the mean ε₂, smoothed by 0.1 eV, has peaks of 6.7 at 4.8 eV, 5.2 at 6.1 eV, 5.7 at 6.8 eV and 3.6 at 8.4 eV.", "Spin–orbit coupling, which is left out, narrows the least direct gap by 0.20 eV, and may move the onsets by as much."]}, "run_times": {"this_property": ["HSE06 single point with band energies (8 atoms, 75 k-points, bands at 7 k-points): 28 s on 16 vCPUs (Intel Xeon Platinum 8259CL).", "r²SCAN single point with independent-particle optics (8 atoms, 144 k-points, 72-point k-mesh for the optics, 65 bands, k·p interpolation between the k-points): 36 s on 4 vCPUs (Intel Xeon).", "r²SCAN single point with independent-particle optics (8 atoms, 144 k-points, 1 k-point for the optics, 14 empty bands): 16 s on 4 vCPUs (Intel Xeon).", "Together these used 11 vCPU-minutes."]}}